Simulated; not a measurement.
{"formula": "YMgAl2", "space_group": "P4/mmm", "property": "optical response and colour of a metal", "method": {"name": "r²SCAN", "program": "dft", "known_error": "In our tests on 21 metals, its reflectance near 633 nm missed the measured one by 4 percentage points in the median, but by 19 to 28 in copper, TiN and AuAl₂, and in an earlier test by 38 in VN."}, "notes": ["The spectrum is that of independent particles, without local fields or spin–orbit coupling. The free electrons' damping isn't calculated, but taken as 0.1 eV. The transitions between bands are smeared by 0.1 eV, and their lifetimes, which would smooth peaks and dips, are left out.", "A reflectance is a flat surface's at normal incidence, and the colour is that of its mirror reflection in daylight. They and ε are means over polarisations. The film is free-standing and has that mean ε, and the sunlight is AM1.5G. The sphere is far smaller than the wavelength, and a value for a range is a mean over photon energy.", "The lowest plasmon is taken as the first energy at which ε₁ rises through zero with an ε₂ under 2, or under 5 if that zero is sharp. The strongest peak of energy loss can lie far higher. Over 8 eV ε₁ often grazes zero, so the plasmon can be many eV wide, and another zero could have counted. Its energy hasn't been tested against measurement."], "values": {"unscreened_plasma_energy_of_free_electrons_eV": 5.01, "least_unscreened_plasma_energy_over_polarisations_eV": 4.96, "polarisation_of_plasmon_and_onset": "none, as they are those of the mean ε", "lowest_plasmon_eV": 13.79, "interband_onset_eV": null, "reflectance_percent": {"450 nm": 63, "550 nm": 60, "633 nm": 58, "650 nm": 58}, "permittivity_at_633_nm": {"ε1": 2.2, "ε2": 29}, "interband_ε2": {"0.5 eV": 26, "0.75 eV": 22, "1 eV": 20, "1.25 eV": 17, "1.5 eV": 19, "2 eV": 28, "3 eV": 13, "5 eV": 8.2}, "colour_CIELAB": {"L*": 82, "a*": 0, "b*": -3, "C*": 3}, "sunlight_absorbed_by_an_opaque_piece_percent": 41, "daylight_through_a_10_nm_film_percent": 16, "width_of_hyperbolic_range_eV": 0.0, "absorption_of_a_small_sphere_in_water_um2_per_um3": {"400 to 700 nm": 13, "700 to 1350 nm": 5.6}, "mean_interband_ε2_from_800_to_2500_nm": 20}, "structure": {"cell": {"a": 4.391, "c": 4.321}, "sites": [["Y", "1a", 0, 0, 0], ["Mg", "1c", 0.5, 0.5, 0], ["Al", "2e", 0, 0.5, 0.5]], "relaxed_in": "r²SCAN", "starting_structure": "a calculated one from the Alexandria database"}, "ground_state": {"method": "r²SCAN", "program": "dft", "energy_above_hull_meV_per_atom": 79, "magnetic_order": "none"}, "notes_on_the_results": {"notes": ["The free electrons' plasma energy is 5.01 eV (5.0 across c and 5.1 along c). The mean ε₁ first rises through zero at 1.21 eV, but with an ε₂ of 19 that is too damped to count as a plasmon. The lowest zero that is sharp, or has little loss, is the plasmon at 13.79 eV.", "Up to 8 eV, the mean ε₂ of the transitions between bands has a local peak of 29 at 1.9 eV. It is already over 1 at 0.3 eV, the lowest energy that is looked at, so no onset is given. A clear window, in which it stays under 1 just above the plasmon, is looked for only where the plasmon lies under 5 eV.", "At 633 nm, depending on the polarisation, it reflects 59% across c and 56% along c, a contrast of 4 points by the unrounded values.", "Between 0.5 and 5 eV, a small sphere of it in water absorbs with its most prominent peak at 1.32 eV, where its cross-section for each volume is 6.9 μm² per μm³ and ε is −1.8 + 17i for the polarisation that absorbs most. By 5 eV that cross-section has risen further, to 62. The sphere's plasmon needs ε₁ near −3.5 and a small ε₂.", "From 1.12 eV to 1.36 eV, ε₁ is negative for one polarisation and positive for another. But to count as hyperbolic it has to be larger in size than ε₂ in both, and no such range is 0.05 eV wide. Within that stretch it comes nearest at 1.26 eV, where ε is 4.1 + 18i across c and −3.9 + 18i along c."]}, "run_times": {"this_property": ["r²SCAN single point with independent-particle optics (4 atoms, 686 k-points, 45 bands, k·p interpolation between the k-points): 31 s on 4 vCPUs (AMD EPYC)."]}}